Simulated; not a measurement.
{"formula": "BaCuSi2As3", "space_group": "Pnma", "property": "refractive index and optical absorption", "method": {"name": "r²SCAN by independent particles, moved to HSE06's gap, without excitons, local fields, phonons or spin–orbit coupling", "program": "dft", "known_error": "In our tests on 54 crystals with direct gaps over 1.2 eV, it missed the refractive index measured below the gap by 3% on average, while Abbe numbers were about a quarter too high, and absorption near the edge was often only half the measured."}, "notes": ["The onsets share the error of HSE06's gap. In our tests on 80 compounds of Cu or Ag, HSE06 missed the measured gap by 0.35 eV on average, and was usually too narrow."], "caution": "Some of these results are doubtful; see the notes after them.", "values": {"refractive_index_at_long_wavelengths": 3.27, "electronic_permittivity": 10.7, "refractive_index_at_589_nm": 3.93, "refractive_index_at_589_nm_by_polarisation": {"along a": 3.57, "along b": 4.1, "along c": 4.08}, "birefringence_at_long_wavelengths": 0.265, "birefringence_at_589_nm": 0.529, "abbe_number": null, "onset_of_direct_absorption_at_1_per_μm_eV": 1.88, "onset_above_band_gap_eV": 0.75, "onset_of_direct_absorption_at_10_per_μm_eV": 2.51, "direct_absorption_at_589_nm_per_μm": 2.4, "efficiency_of_an_ideal_solar_cell_0.5_μm_thick_by_direct_absorption_percent": 14.8}, "structure": {"cell": {"a": 13.529, "b": 10.498, "c": 4.562}, "sites": [["Ba", "4c", 0.247, 0.25, 0.0009], ["Cu", "4c", 0.0378, 0.25, 0.5584], ["Si", "8d", 0.0151, 0.5604, 0.7886], ["As", "4c", 0.4275, 0.25, 0.5129], ["As", "8d", 0.1325, 0.0513, 0.4984]], "relaxed_in": "r²SCAN", "starting_structure": "a calculated one from the Open Quantum Materials Database"}, "ground_state": {"method": "r²SCAN", "program": "dft", "energy_above_hull_meV_per_atom": 2, "magnetic_order": "none"}, "notes_on_the_results": {"notes": ["Every transition is moved up by 0.41 eV, which makes the least direct gap 1.40 eV, as in HSE06. The band gap in HSE06 is 1.13 eV, and without phonons nothing is absorbed between the two.", "The transition across r²SCAN's least direct gap, at Γ, is forbidden or nearly so: its Kane energy 2|p|²/m is under 0.01 eV. The first transition at that point whose mean Kane energy is 1 eV or more lies 0.98 eV higher.", "Direct absorption that is under 1 per μm, but can still matter in a thick piece, begins at the least direct gap of 1.40 eV.", "Some polarisation reaches 1 per μm at 1.61 eV, and at 2.01 eV all of them do, a spread of 0.40 eV. By axis, it is first reached at 1.61 eV along a, 1.84 eV along b and 2.01 eV along c. In between, the strongest absorption falls back to 1.1 per μm, at 1.84 eV.", "Up to 8 eV, the mean ε₂, smoothed by 0.1 eV, has a peak of 16 at 4.3 eV.", "Light of 589 nm lies above the direct gap, so the index there is the real part of a complex one, which we haven't tested and which can change fast with the wavelength. The mean index rises by 0.9647 from 656 to 486 nm, for an Abbe number of 3.0, which doesn't count, since the crystal absorbs at or near those wavelengths.", "Sunlight (AM1.5G) offers 43.5 mA/cm² above the band gap of 1.13 eV, of which a film 500 nm thick on a mirror, with no reflection at its front, absorbs 19.8 by direct transitions. With only the radiative loss of a perfect absorber with that gap, a film's efficiency would be 14.8%.", "The remaining notes are on the crystal's structure and ground state.", "At its size, the gap in r²SCAN is typically 20 to 40% too narrow, by our tests, and can be under half the real one."]}, "run_times": {"this_property": ["HSE06 single point with band energies (28 atoms, 20 k-points, bands at 6 k-points): 66 s on 32 vCPUs (Intel Xeon).", "r²SCAN single point with independent-particle optics (28 atoms, 60 k-points, 30-point k-mesh for the optics, 304 bands, k·p interpolation between the k-points): 93 s on 16 vCPUs (Intel Xeon).", "r²SCAN single point with independent-particle optics (28 atoms, 60 k-points, 1 k-point for the optics, 61 empty bands): 42 s on 16 vCPUs (Intel Xeon).", "Together these used 71 vCPU-minutes."]}}